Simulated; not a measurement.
{"formula": "Ni4Rh", "space_group": "I4/m", "property": "Bader charges", "method": {"name": "r²SCAN, with Bader's analysis of the density", "program": "our DFT code", "known_error": "In our tests on over 100 crystals, our DFT code's and VASP's mean charges of an element differed by 0.01 e in the median, and by about 0.3 e at most, in perchlorates, where our DFT code's match a calculation with all the electrons."}, "notes": ["A Bader charge is not an oxidation state: in a salt it's usually smaller, and in an alloy it also counts how the atoms share the space.", "Our own script averages the atoms' charges, and gives any maximum of the density on a bond between two like atoms of a non-metal or metalloid to those atoms.", "Electrons between the atoms, as in an electride, count as an atom's unless the density has a maximum there.", "The remaining notes are on the crystal's structure and ground state.", "r²SCAN can give a metal moments that are too large, or that the real one lacks, and can choose the wrong order."], "caution": "The crystal's structure or ground state is in some doubt; see the notes after the results.", "structure": {"cell": {"a": 5.64, "c": 3.554}, "sites": [["Ni", "8h", 0.1958, 0.4017, 0], ["Rh", "2a", 0, 0, 0]], "relaxed_in": "r²SCAN", "starting_structure": "a calculated one from the Alexandria database"}, "values": {"mean_charges_e": {"Ni": 0.08, "Rh": -0.32}, "mean_basin_volumes_Å3": {"Ni": 10.5, "Rh": 14.4}}, "ground_state": {"method": "r²SCAN", "program": "our DFT code", "energy_above_hull_meV_per_atom": 0, "magnetic_order": "ferromagnetic"}, "notes_on_the_results": {"notes": ["The remaining notes are on the crystal's structure and ground state.", "The ground state leaves out spin–orbit coupling, which is strong on Rh, and can change or remove the moments, and with them the order and any gap."]}, "run_times": {"this_property": ["Our DFT code, r²SCAN single point with Bader charges (5 atoms, 2,048 k-points, spin-polarised): 98 s on 4 vCPUs (AMD EPYC)."]}}